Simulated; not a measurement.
{"formula": "Sr2YRuO6", "space_group": "Fm-3m", "property": "altermagnetism and spin splitting", "method": {"name": "r²SCAN", "program": "dft", "known_error": "Its classing of a given order agreed with a second analysis for all 137 antiferromagnets in our tests, so it is as sure as the calculated order and structure."}, "notes": ["These values belong to the calculated collinear order, which may well not be the real one, and another order would have others.", "The remaining notes are on the crystal's structure and ground state.", "r²SCAN can choose the wrong magnetic order, or give one to a crystal that really has none."], "caution": "The crystal's structure or ground state is in some doubt; see the notes after the results.", "structure": {"cell": {"a": 8.223}, "sites": [["Sr", "8c", 0.25, 0.25, 0.25], ["Y", "4a", 0, 0, 0], ["Ru", "4b", 0.5, 0.5, 0.5], ["O", "24e", 0.265, 0, 0]], "relaxed_in": "r²SCAN", "starting_structure": "a guess, made by putting other elements into a known structure and scaling its cell"}, "values": {"is_altermagnet": false, "largest_spin_moment_within_a_sphere_μB": 1.57}, "measured": ["Measured on Sr2YRuO6 (P21/c): ordered moment 1.96 μB (powder, for Ru, neutron diffraction).", "Measured on Sr2YRuO6 (P21/c): ordered moment 1.85 μB (powder, for Ru, 4.2 K, neutron diffraction).", "Measured on Sr2YRuO6 (P21/c): ordered moment 1.85 μB (for Ru, at a low temperature)."], "ground_state": {"method": "r²SCAN", "program": "dft", "energy_above_hull_meV_per_atom": 38, "magnetic_order": "antiferromagnetic"}, "notes_on_the_results": {"notes": ["In the calculated order, spins are opposed in 2/3 of the Ru–Ru pairs at 5.81 Å and in none at 8.22 Å. The real crystal's pattern can be another.", "It isn't an altermagnet, since a translation takes one spin's atoms to the other's, which makes the two spins' bands the same at every k-point. None of the orders that were searched is one.", "The remaining notes are on the crystal's structure and ground state.", "The crystal lies 38 meV per atom above another structure of this formula, one from the Materials Project in space group P2_1/c.", "Without a U, the gap in r²SCAN of a compound with moments on an open d shell can be several times too narrow.", "The ground state leaves out spin–orbit coupling, which is strong on Ru, and can change or remove the moments, and with them the order and any gap."]}}